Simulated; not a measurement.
{"formula": "HfS", "space_group": "I4_1md", "property": "refractive index and optical absorption", "method": {"name": "r²SCAN by independent particles, moved to HSE06's gap, without excitons, local fields, phonons or spin–orbit coupling", "program": "dft", "known_error": "In our test on PbTe, whose gap spin–orbit coupling nearly closes, this method falsely made it a solar cell of 28% efficiency."}, "notes": ["Coordinates of k are in the reciprocal axes of the conventional cell.", "The remaining notes are on the crystal's structure and ground state.", "With spin–orbit coupling a gap in r²SCAN is usually too narrow, so it needn't be nearer the real one than the gap without."], "caution": "Some of these results are doubtful; see the notes after them.", "values": {"refractive_index_at_long_wavelengths": 5.2, "electronic_permittivity": 27.0, "refractive_index_at_589_nm": 3.44, "refractive_index_at_589_nm_by_polarisation": {"across c": 3.36, "along c": 3.75}, "birefringence_at_long_wavelengths": 0.958, "birefringence_at_589_nm": 0.388, "abbe_number": null, "onset_of_direct_absorption_at_1_per_μm_eV": 0.44, "onset_above_band_gap_eV": 0.12, "onset_of_direct_absorption_at_10_per_μm_eV": 1.11, "direct_absorption_at_589_nm_per_μm": 66, "efficiency_of_an_ideal_solar_cell_0.5_μm_thick_by_direct_absorption_percent": 5.8}, "structure": {"cell": {"a": 3.398, "c": 11.848}, "sites": [["Hf", "4a", 0, 0, 0], ["S", "4a", 0, 0, 0.4166]], "relaxed_in": "r²SCAN", "starting_structure": "a calculated one from the Alexandria database"}, "ground_state": {"method": "r²SCAN", "program": "dft", "energy_above_hull_meV_per_atom": 26, "magnetic_order": "none"}, "notes_on_the_results": {"notes": ["Spin–orbit coupling takes much of HSE06's least direct gap, so this spectrum, which lacks it, may be far from the real one.", "Every transition is moved up by 0.25 eV, which makes the least direct gap 0.44 eV, as in HSE06. The band gap in HSE06 is 0.32 eV, and without phonons nothing is absorbed between the two.", "The transition across r²SCAN's least direct gap, at a point near k = (0.31, 0, 1), is allowed: its Kane energy 2|p|²/m is 1.28 eV, as a mean over polarisations (1.9 across c and 0.00 along c).", "Some polarisation reaches 1 per μm at 0.44 eV, and at 0.77 eV all of them do, a spread of 0.33 eV. By axis, it is first reached at 0.44 eV across c and 0.77 eV along c.", "Up to 7 eV, the mean ε₂, smoothed, has peaks of 32 at 1.8 eV and 10 at 6.5 eV.", "Light of 589 nm lies above the direct gap, so the index there is the real part of a complex one, which we haven't tested and which can change fast with the wavelength. The mean index doesn't rise from 656 nm to 486, where it is 4.61 and 3.31, so it has no Abbe number.", "Sunlight (AM1.5G) offers 68.7 mA/cm² above the band gap of 0.32 eV, of which a film 500 nm thick on a mirror, with no reflection at its front, absorbs 66.6 by direct transitions. With only the radiative loss of a perfect absorber with that gap, a film's efficiency would be 5.8%. That is as uncertain as the absorption near the edge.", "The shift exceeds the gap that it corrects, so the strength of the absorption near the edge is uncertain.", "Spin–orbit coupling, which is left out, narrows the least direct gap by 0.25 eV, and may move the onsets by as much. A solar cell's efficiency could be far from this one.", "The onsets share the error of HSE06's gap. In our tests on 27 semiconductors to which it gave under 1 eV, HSE06 missed the measured gap by 0.2 eV on average.", "The remaining notes are on the crystal's structure and ground state.", "The crystal lies 26 meV per atom above another structure of this formula, one from the Materials Project in space group P-6m2.", "In r²SCAN, a gap as narrow as this crystal's is often half the real one, or less."]}, "run_times": {"this_property": ["HSE06 single point with band energies, 3 runs (4 atoms, 243 k-points): from 18 s (bands at 4 k-points) to 22 s (bands at 10 k-points) on 16 vCPUs (AMD EPYC), summing to 61 s.", "r²SCAN single point with independent-particle optics, 2 runs (4 atoms, 512 k-points): 11 s (1 k-point for the optics, 16 empty bands) and 4.8 min (25 empty bands) on 4 vCPUs (AMD EPYC).", "Together these used 36 vCPU-minutes."]}}